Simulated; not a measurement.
{"series": "On β-ZrF₄(100), Al(CH₃)₃ hands one CH₃ after another to one Zr atom", "what_changes": "the number that the atom has already", "about": "These values are gathered from the members' own records, and the series may have further members that aren't given here. A pair of members is compared in the methods that have both. The methods disagree on it if two put it in opposite orders, each by more than any stated margin, and it's otherwise too close to tell if one is within that margin. Signs are counted likewise. A percentage is null where the mean size is within the margin. Agreement between methods doesn't show that they're right.", "quantities": [{"quantity": "the saddle's energy from the gas, in eV", "methods_and_checks": ["A model of a step in thermal atomic layer etching. Materials and reagents are varied systematically, so this pair needn't be a known or workable etch. A star marks what is bound to the surface. Each gas is the one written molecule, though some would condense or form dimers, as those of Al and Ga do strongly. Plane-wave PAW DFT on slabs in the DFT code, with no zero-point terms. A learned potential proposed the structures, r²SCAN+rVV10 converged them, and any other method is a single point on those. This sort missed our check against the temperatures at which chlorosilanes begin to exchange Cl for F on fluoride powders, which tests only an order. Over 14 cases, the path's highest point over the free reagent in r²SCAN+rVV10 put 16 of 22 like pairs (73%) in the measured order, where the mark was 75% and chance gives 50%. No other reagent or sort of surface was tested. Si(CH₃)₄, which doesn't react, lay above SiCl₄ on 5 of the 5 fluorides that have both values, where the mark was 5 of 6. No single step's measured barrier was found. RPBE has no dispersion term, so can put a state that dispersion binds, as it does a large adsorbed molecule, far too high. The methods' agreement is therefore also counted without it. A search with twice the effort and another seed led DFT to a highest saddle or a product over 0.1 eV lower in 8 of 28 repeated cases (by up to 1.19 eV), and to another sort of outcome in 3. On bare oxides alone, it found a lower one in 4 of 7. "], "members": [{"member": "0", "note": "F* + Al(CH₃)₃ → CH₃* + AlF(CH₃)₂. Al goes to a terminal F of the same Zr atom. The Al–F bond is already made at the path's start, and its forming may have a barrier. In r²SCAN+rVV10 this path's own products lie 1.5 eV above the saddle. Its own record lists a doubt.", "r²SCAN+rVV10": -1.22, "HSE06-D3(BJ)": -1.13, "rev-vdW-DF2": -0.9, "RPBE": 0.15, "ωB97M-V": -1.21}, {"member": "1", "note": "F* + Al(CH₃)₃ → CH₃* + AlF(CH₃)₂. Al goes to a bridging F of the same Zr atom. In r²SCAN+rVV10 this path's own products lie 1.5 eV above the saddle. Its own record lists a doubt.", "r²SCAN+rVV10": -0.63, "HSE06-D3(BJ)": -0.51, "rev-vdW-DF2": -0.33, "RPBE": 0.91, "ωB97M-V": -0.6}, {"member": "2", "note": "F* + Al(CH₃)₃ → CH₃* + AlF(CH₃)₂. Al goes to a bridging F that isn't bonded to that Zr atom. In r²SCAN+rVV10 this path's own products lie 0.8 eV above the saddle. Once the gas had left, the ligand moved to another atom. The forms with several ligands are from one search alone. Its path's highest saddle is another motion's."}], "agreement": {"margin": 0.03, "all methods but RPBE": {"on_each_member's_sign": {"agree": 2, "disagree": 0}, "on_each_pair's_order": {"agree": 1, "disagree": 0}}, "all methods": {"on_each_member's_sign": {"agree": 0, "disagree": 2}, "on_each_pair's_order": {"agree": 1, "disagree": 0}}, "HSE06-D3(BJ) against r²SCAN+rVV10": {"on_each_member's_sign": {"agree": 2, "disagree": 0}, "on_each_pair's_order": {"agree": 1, "disagree": 0}, "mean_difference": 0.105, "mean_absolute_difference_as_percent_of_the_mean_size": 11.4, "mean_absolute_difference_in_changes_between_members_as_percent_of_their_mean_size": 5.1}, "rev-vdW-DF2 against r²SCAN+rVV10": {"on_each_member's_sign": {"agree": 2, "disagree": 0}, "on_each_pair's_order": {"agree": 1, "disagree": 0}, "mean_difference": 0.31, "mean_absolute_difference_as_percent_of_the_mean_size": 33.5, "mean_absolute_difference_in_changes_between_members_as_percent_of_their_mean_size": 3.4}, "ωB97M-V against r²SCAN+rVV10": {"on_each_member's_sign": {"agree": 2, "disagree": 0}, "on_each_pair's_order": {"agree": 1, "disagree": 0}, "mean_difference": 0.02, "mean_absolute_difference_as_percent_of_the_mean_size": 2.2, "mean_absolute_difference_in_changes_between_members_as_percent_of_their_mean_size": 3.4}, "RPBE against r²SCAN+rVV10": {"on_each_member's_sign": {"agree": 0, "disagree": 2}, "on_each_pair's_order": {"agree": 1, "disagree": 0}, "mean_difference": 1.46, "mean_absolute_difference_as_percent_of_the_mean_size": 157.3, "mean_absolute_difference_in_changes_between_members_as_percent_of_their_mean_size": 28.8}}}, {"quantity": "the adsorption energy, in eV", "methods_and_checks": ["A model of a step in thermal atomic layer etching. Materials and reagents are varied systematically, so this pair needn't be a known or workable etch. A star marks what is bound to the surface. Each gas is the one written molecule, though some would condense or form dimers, as those of Al and Ga do strongly. Plane-wave PAW DFT on slabs in the DFT code, with no zero-point terms. A learned potential proposed the structures, r²SCAN+rVV10 converged them, and any other method is a single point on those. This sort missed our check against the temperatures at which chlorosilanes begin to exchange Cl for F on fluoride powders, which tests only an order. Over 14 cases, the path's highest point over the free reagent in r²SCAN+rVV10 put 16 of 22 like pairs (73%) in the measured order, where the mark was 75% and chance gives 50%. No other reagent or sort of surface was tested. Si(CH₃)₄, which doesn't react, lay above SiCl₄ on 5 of the 5 fluorides that have both values, where the mark was 5 of 6. No single step's measured barrier was found. RPBE has no dispersion term, so can put a state that dispersion binds, as it does a large adsorbed molecule, far too high. The methods' agreement is therefore also counted without it. A search with twice the effort and another seed led DFT to a highest saddle or a product over 0.1 eV lower in 8 of 28 repeated cases (by up to 1.19 eV), and to another sort of outcome in 3. On bare oxides alone, it found a lower one in 4 of 7. "], "members": [{"member": "0", "note": "F* + Al(CH₃)₃ → CH₃* + AlF(CH₃)₂. The gas is bound as an adduct, by its Al to the surface's F. Its own record lists a doubt.", "r²SCAN+rVV10": -1.41, "HSE06-D3(BJ)": -1.32, "rev-vdW-DF2": -1.06, "RPBE": -0.07, "ωB97M-V": -1.33}, {"member": "1", "note": "F* + Al(CH₃)₃ → CH₃* + AlF(CH₃)₂. The gas is bound as an adduct, by its Al to the surface's F. Its own record lists a doubt.", "r²SCAN+rVV10": -1.36, "HSE06-D3(BJ)": -1.29, "rev-vdW-DF2": -1.03, "RPBE": -0.07, "ωB97M-V": -1.3}, {"member": "2", "note": "No reliable value was found."}], "agreement": {"margin": 0.03, "all methods but RPBE": {"on_each_member's_sign": {"agree": 2, "disagree": 0}, "on_each_pair's_order": {"agree": 0, "disagree": 0, "too_close_to_tell": 1}}, "all methods": {"on_each_member's_sign": {"agree": 2, "disagree": 0}, "on_each_pair's_order": {"agree": 0, "disagree": 0, "too_close_to_tell": 1}}, "HSE06-D3(BJ) against r²SCAN+rVV10": {"on_each_member's_sign": {"agree": 2, "disagree": 0}, "on_each_pair's_order": {"agree": 0, "disagree": 0, "too_close_to_tell": 1}, "mean_difference": 0.08, "mean_absolute_difference_as_percent_of_the_mean_size": 5.8, "mean_absolute_difference_in_changes_between_members_as_percent_of_their_mean_size": 40.0}, "rev-vdW-DF2 against r²SCAN+rVV10": {"on_each_member's_sign": {"agree": 2, "disagree": 0}, "on_each_pair's_order": {"agree": 0, "disagree": 0, "too_close_to_tell": 1}, "mean_difference": 0.34, "mean_absolute_difference_as_percent_of_the_mean_size": 24.5, "mean_absolute_difference_in_changes_between_members_as_percent_of_their_mean_size": 40.0}, "ωB97M-V against r²SCAN+rVV10": {"on_each_member's_sign": {"agree": 2, "disagree": 0}, "on_each_pair's_order": {"agree": 0, "disagree": 0, "too_close_to_tell": 1}, "mean_difference": 0.07, "mean_absolute_difference_as_percent_of_the_mean_size": 5.1, "mean_absolute_difference_in_changes_between_members_as_percent_of_their_mean_size": 40.0}, "RPBE against r²SCAN+rVV10": {"on_each_member's_sign": {"agree": 2, "disagree": 0}, "on_each_pair's_order": {"agree": 0, "disagree": 0, "too_close_to_tell": 1}, "mean_difference": 1.31, "mean_absolute_difference_as_percent_of_the_mean_size": 94.9, "mean_absolute_difference_in_changes_between_members_as_percent_of_their_mean_size": 100.0}}}, {"quantity": "the reaction energy, in eV", "methods_and_checks": ["A model of a step in thermal atomic layer etching. Materials and reagents are varied systematically, so this pair needn't be a known or workable etch. A star marks what is bound to the surface. Each gas is the one written molecule, though some would condense or form dimers, as those of Al and Ga do strongly. Plane-wave PAW DFT on slabs in the DFT code, with no zero-point terms. A learned potential proposed the structures, r²SCAN+rVV10 converged them, and any other method is a single point on those. This sort missed our check against the temperatures at which chlorosilanes begin to exchange Cl for F on fluoride powders, which tests only an order. Over 14 cases, the path's highest point over the free reagent in r²SCAN+rVV10 put 16 of 22 like pairs (73%) in the measured order, where the mark was 75% and chance gives 50%. No other reagent or sort of surface was tested. Si(CH₃)₄, which doesn't react, lay above SiCl₄ on 5 of the 5 fluorides that have both values, where the mark was 5 of 6. No single step's measured barrier was found. RPBE has no dispersion term, so can put a state that dispersion binds, as it does a large adsorbed molecule, far too high. The methods' agreement is therefore also counted without it. A search with twice the effort and another seed led DFT to a highest saddle or a product over 0.1 eV lower in 8 of 28 repeated cases (by up to 1.19 eV), and to another sort of outcome in 3. On bare oxides alone, it found a lower one in 4 of 7. "], "members": [{"member": "0", "note": "F* + Al(CH₃)₃ → CH₃* + AlF(CH₃)₂. Its own record lists a doubt.", "r²SCAN+rVV10": 0.24, "HSE06-D3(BJ)": 0.22, "rev-vdW-DF2": 0.29, "RPBE": 0.45, "ωB97M-V": 0.24}, {"member": "1", "note": "F* + Al(CH₃)₃ → CH₃* + AlF(CH₃)₂. The forms with several ligands are from one search alone. The surface after is in the lowest form that was found with the ligand on that atom, and not the path's own. With 2 CH₃, a form with a ligand on a neighbouring atom may lie lower. Its own record lists a doubt.", "r²SCAN+rVV10": 0.45, "rev-vdW-DF2": 0.44, "RPBE": 0.6, "HSE06-D3(BJ)": 0.44, "ωB97M-V": 0.41}, {"member": "2", "note": "No reliable value was found."}], "agreement": {"margin": 0.03, "all methods but RPBE": {"on_each_member's_sign": {"agree": 2, "disagree": 0}, "on_each_pair's_order": {"agree": 1, "disagree": 0}}, "all methods": {"on_each_member's_sign": {"agree": 2, "disagree": 0}, "on_each_pair's_order": {"agree": 1, "disagree": 0}}, "HSE06-D3(BJ) against r²SCAN+rVV10": {"on_each_member's_sign": {"agree": 2, "disagree": 0}, "on_each_pair's_order": {"agree": 1, "disagree": 0}, "mean_difference": -0.015, "mean_absolute_difference_as_percent_of_the_mean_size": 4.3, "mean_absolute_difference_in_changes_between_members_as_percent_of_their_mean_size": 4.8}, "rev-vdW-DF2 against r²SCAN+rVV10": {"on_each_member's_sign": {"agree": 2, "disagree": 0}, "on_each_pair's_order": {"agree": 1, "disagree": 0}, "mean_difference": 0.02, "mean_absolute_difference_as_percent_of_the_mean_size": 8.7, "mean_absolute_difference_in_changes_between_members_as_percent_of_their_mean_size": 28.6}, "ωB97M-V against r²SCAN+rVV10": {"on_each_member's_sign": {"agree": 2, "disagree": 0}, "on_each_pair's_order": {"agree": 1, "disagree": 0}, "mean_difference": -0.02, "mean_absolute_difference_as_percent_of_the_mean_size": 5.8, "mean_absolute_difference_in_changes_between_members_as_percent_of_their_mean_size": 19.0}, "RPBE against r²SCAN+rVV10": {"on_each_member's_sign": {"agree": 2, "disagree": 0}, "on_each_pair's_order": {"agree": 1, "disagree": 0}, "mean_difference": 0.18, "mean_absolute_difference_as_percent_of_the_mean_size": 52.2, "mean_absolute_difference_in_changes_between_members_as_percent_of_their_mean_size": 28.6}}}]}